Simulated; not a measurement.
{"formula": "Cu3O2F2", "space_group": "P2_1/c", "property": "infrared spectrum", "method": {"name": "r²SCAN, from the harmonic vibrations at Γ and the Born charges, with those charges from Berry phases, and with the electronic permittivity in HSE06", "program": "dft", "known_error": "In our tests of r²SCAN on 200 measured infrared and Raman lines of 41 crystals, half of the frequencies were within 1.6% and nine in ten within 7%, soft ones worst, but no intensity was compared with a measurement; none of those tests was on a magnet."}, "notes": ["In our tests HSE06's electronic permittivity was 5% below the measured one in MnO, and 7 to 25% below PBEsol+U's in four oxides.", "By symmetry, the optical modes are 9Ag + 9Bg, seen in Raman spectra alone; and 11Au + 10Bu, seen in infrared spectra alone.", "Only a few kinds of bond are examined in naming a mode's motion, so it may also stretch others.", "The lines are at their harmonic, transverse frequencies. Stability away from Γ wasn't calculated. Intensities are areas, averaged over directions and for a mole of the formula as it's written. A relative one has the largest as 100, and is null where symmetry forbids the line. Brackets give the direction of the field that is absorbed. Only the main shares of the kinetic energy are given.", "The remaining notes are on the crystal's structure and ground state.", "r²SCAN can choose the wrong magnetic order, or give one to a crystal that really has none."], "caution": "Some of these results are doubtful; see the notes after them.", "structure": {"cell": {"a": 5.567, "b": 6.03, "c": 5.291, "beta": 116.07}, "sites": [["Cu", "2a", 0, 0, 0], ["Cu", "4e", 0.4653, 0.1182, 0.7529], ["O", "4e", 0.3202, 0.1274, 0.0269], ["F", "4e", 0.2277, 0.6192, 0.8754]], "relaxed_in": "r²SCAN", "starting_structure": "a calculated one from the Materials Project"}, "values": {"infrared_active_lines": 21, "strongest_line_cm-1": 394, "its_intensity_km_per_mol": 309, "total_intensity_km_per_mol": 1887, "highest_polar_longitudinal_frequency_cm-1": 671, "lines": [{"frequency_cm-1": 87, "symmetry": "Au (∥ b)", "relative_intensity": 0, "raman_active": false, "kinetic_energy": "Cu 93%"}, {"frequency_cm-1": 105, "symmetry": "Ag", "relative_intensity": null, "raman_active": true, "kinetic_energy": "Cu 95%"}, {"frequency_cm-1": 113, "symmetry": "Bu (⊥ b)", "relative_intensity": 3, "raman_active": false, "kinetic_energy": "Cu 83%, F 16%"}, {"frequency_cm-1": 121, "symmetry": "Au (∥ b)", "relative_intensity": 5, "raman_active": false, "kinetic_energy": "Cu 77%, F 18%"}, {"frequency_cm-1": 127, "symmetry": "Bg", "relative_intensity": null, "raman_active": true, "kinetic_energy": "Cu 91%"}, {"frequency_cm-1": 149, "symmetry": "Au (∥ b)", "relative_intensity": 6, "raman_active": false, "kinetic_energy": "Cu 50%, F 45%"}, {"frequency_cm-1": 157, "symmetry": "Bg", "relative_intensity": null, "raman_active": true, "kinetic_energy": "F 90%", "motion": "stretches Cu–F"}, {"frequency_cm-1": 164, "symmetry": "Ag", "relative_intensity": null, "raman_active": true, "kinetic_energy": "F 84%"}, {"frequency_cm-1": 174, "symmetry": "Bu (⊥ b)", "relative_intensity": 20, "raman_active": false, "kinetic_energy": "Cu 65%, F 30%"}, {"frequency_cm-1": 186, "symmetry": "Bu (⊥ b)", "relative_intensity": 1, "raman_active": false, "kinetic_energy": "F 58%, Cu 41%"}, {"frequency_cm-1": 186, "symmetry": "Ag", "relative_intensity": null, "raman_active": true, "kinetic_energy": "Cu 79%"}, {"frequency_cm-1": 188, "symmetry": "Au (∥ b)", "relative_intensity": 8, "raman_active": false, "kinetic_energy": "Cu 66%, F 32%"}, {"frequency_cm-1": 196, "symmetry": "Bg", "relative_intensity": null, "raman_active": true, "kinetic_energy": "F 58%, Cu 40%"}, {"frequency_cm-1": 198, "symmetry": "Ag", "relative_intensity": null, "raman_active": true, "kinetic_energy": "Cu 61%, F 33%"}, {"frequency_cm-1": 204, "symmetry": "Au (∥ b)", "relative_intensity": 12, "raman_active": false, "kinetic_energy": "Cu 59%, F 37%"}, {"frequency_cm-1": 216, "symmetry": "Bu (⊥ b)", "relative_intensity": 17, "raman_active": false, "kinetic_energy": "Cu 81%"}, {"frequency_cm-1": 218, "symmetry": "Ag", "relative_intensity": null, "raman_active": true, "kinetic_energy": "F 56%, Cu 24%, O 20%", "motion": "stretches Cu–F"}, {"frequency_cm-1": 241, "symmetry": "Bu (⊥ b)", "relative_intensity": 67, "raman_active": false, "kinetic_energy": "F 77%, Cu 19%", "motion": "stretches Cu–F"}, {"frequency_cm-1": 243, "symmetry": "Bg", "relative_intensity": null, "raman_active": true, "kinetic_energy": "Cu 67%, F 23%"}, {"frequency_cm-1": 253, "symmetry": "Au (∥ b)", "relative_intensity": 2, "raman_active": false, "kinetic_energy": "F 73%, Cu 25%", "motion": "stretches Cu–F"}, {"frequency_cm-1": 265, "symmetry": "Au (∥ b)", "relative_intensity": 4, "raman_active": false, "kinetic_energy": "Cu 82%"}, {"frequency_cm-1": 291, "symmetry": "Bg", "relative_intensity": null, "raman_active": true, "kinetic_energy": "Cu 73%, F 22%"}, {"frequency_cm-1": 304, "symmetry": "Ag", "relative_intensity": null, "raman_active": true, "kinetic_energy": "F 92%", "motion": "stretches Cu–F"}, {"frequency_cm-1": 320, "symmetry": "Bu (⊥ b)", "relative_intensity": 6, "raman_active": false, "kinetic_energy": "Cu 86%"}, {"frequency_cm-1": 337, "symmetry": "Bg", "relative_intensity": null, "raman_active": true, "kinetic_energy": "F 92%", "motion": "stretches Cu–F"}, {"frequency_cm-1": 390, "symmetry": "Au (∥ b)", "relative_intensity": 14, "raman_active": false, "kinetic_energy": "F 61%, Cu 35%", "motion": "stretches Cu–F"}, {"frequency_cm-1": 394, "symmetry": "Bu (⊥ b)", "relative_intensity": 100, "raman_active": false, "kinetic_energy": "F 61%, Cu 37%", "motion": "stretches Cu–F"}, {"frequency_cm-1": 428, "symmetry": "Ag", "relative_intensity": null, "raman_active": true, "kinetic_energy": "O 80%", "motion": "stretches Cu–O"}, {"frequency_cm-1": 460, "symmetry": "Au (∥ b)", "relative_intensity": 22, "raman_active": false, "kinetic_energy": "O 79%, Cu 16%", "motion": "stretches Cu–O"}, {"frequency_cm-1": 464, "symmetry": "Bu (⊥ b)", "relative_intensity": 52, "raman_active": false, "kinetic_energy": "O 86%", "motion": "stretches Cu–O"}, {"frequency_cm-1": 464, "symmetry": "Bg", "relative_intensity": null, "raman_active": true, "kinetic_energy": "O 85%", "motion": "stretches Cu–O"}, {"frequency_cm-1": 525, "symmetry": "Au (∥ b)", "relative_intensity": 46, "raman_active": false, "kinetic_energy": "O 89%", "motion": "stretches Cu–O"}, {"frequency_cm-1": 526, "symmetry": "Bu (⊥ b)", "relative_intensity": 68, "raman_active": false, "kinetic_energy": "O 80%, Cu 18%", "motion": "stretches Cu–O"}, {"frequency_cm-1": 536, "symmetry": "Bg", "relative_intensity": null, "raman_active": true, "kinetic_energy": "O 91%", "motion": "stretches Cu–O"}, {"frequency_cm-1": 547, "symmetry": "Ag", "relative_intensity": null, "raman_active": true, "kinetic_energy": "O 84%, Cu 16%", "motion": "stretches Cu–O"}, {"frequency_cm-1": 579, "symmetry": "Ag", "relative_intensity": null, "raman_active": true, "kinetic_energy": "O 92%", "motion": "stretches Cu–O"}, {"frequency_cm-1": 595, "symmetry": "Bg", "relative_intensity": null, "raman_active": true, "kinetic_energy": "O 94%", "motion": "stretches Cu–O"}, {"frequency_cm-1": 612, "symmetry": "Au (∥ b)", "relative_intensity": 71, "raman_active": false, "kinetic_energy": "O 83%, Cu 15%", "motion": "stretches Cu–O"}, {"frequency_cm-1": 625, "symmetry": "Bu (⊥ b)", "relative_intensity": 85, "raman_active": false, "kinetic_energy": "O 87%", "motion": "stretches Cu–O"}]}, "ground_state": {"method": "r²SCAN", "program": "dft", "energy_above_hull_meV_per_atom": 43, "magnetic_order": "antiferromagnetic"}, "notes_on_the_results": {"notes": ["The second strongest line, at 625 cm⁻¹, is 85% as strong as the strongest, so a small error could make them change places.", "The Born charges, as means over directions and each element's atoms, are 1.84 for Cu, −1.48 for O and −1.28 for F. A line's dipole needn't follow from the mean Born charges, since their principal values run from 0.93 to 2.99 for Cu, from −1.74 to −1.18 for O and from −1.63 to −0.93 for F.", "The remaining notes are on the crystal's structure and ground state.", "Without a U, the gap in r²SCAN of a compound with moments on an open d shell can be several times too narrow."]}, "run_times": {"this_property": ["r²SCAN finite-difference Γ-point phonons with their ground state (28 atoms, 72 k-points, spin-polarised): 7.4 min on 16 vCPUs (AMD EPYC).", "r²SCAN single point with Berry-phase polarisation, 22 runs (28 atoms, 168 k-points, spin-polarised): 42 s to 3.5 min each on 16 vCPUs, summing to 41 min.", "HSE06 single point (28 atoms, 24 k-points, spin-polarised): 61 s on 16 vCPUs (AMD EPYC).", "HSE06 DFPT permittivity and Born charges with their ground state (28 atoms, 24 k-points, further k-points of its own for the field's response, spin-polarised): 12 min on 32 vCPUs (Intel Xeon).", "Together these used 20 vCPU-hours."]}}